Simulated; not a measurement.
{"formula": "Ag2In2TeSe3", "space_group": "C2", "property": "point defect", "of": {"defect": "Ag vacancy"}, "method": {"name": "DD-RSH-CAM supercell at one k-point, with the atoms held where r²SCAN+rVV10 left them after a search in PBEsol, and corrected for its size", "program": "VASP 6.6.1, with our DFT code for the band gap and the permittivities, and pydefect 0.10.1 for the correction"}, "notes": ["Those differ slightly, which adds to the error of any difference between the runs, and can by itself fail a check.", "A shallow level's depth isn't the hybrid's own, since the model takes its mass and permittivity from the study in r²SCAN.", "The remaining notes are on the crystal's structure and ground state.", "r²SCAN+rVV10 puts Cu's and Ag's filled d levels too high, so such a compound's gap is typically 0.6 to 1.1 eV too narrow, and can close."], "caution": "Some of these results are doubtful; see the notes after them.", "structure": {"cell": {"a": 13.485, "b": 6.165, "c": 6.248, "beta": 116.81}, "sites": [["Ag", "4c", 0.1331, 0, 0.8679], ["In", "4c", 0.1272, 0.5196, 0.3848], ["Te", "2a", 0, 0.2526, 0], ["Se", "2b", 0, 0.7603, 0.5], ["Se", "4c", 0.2507, 0.2659, 0.7412]], "relaxed_in": "r²SCAN+rVV10", "starting_structure": "a calculated one from the Open Quantum Materials Database"}, "values": {"host_band_gap_eV": 1.26, "stable_charges": [0, -1], "transition_levels": [{"charges": "0/-1", "above_valence_band_eV": 0.05, "below_conduction_band_eV": 1.21, "kind": "shallow acceptor"}]}, "ground_state": {"method": "r²SCAN+rVV10", "program": "our DFT code", "energy_above_hull_meV_per_atom": 8, "magnetic_order": "none"}, "notes_on_the_results": {"notes": ["Charges from +1 to −1 were calculated, in a supercell of 48 atoms whose images lie 11.5 Å apart. There, at one mean-value k-point, away from Γ, VASP relaxed six defect structures with PBEsol, and then, with r²SCAN+rVV10, the best at each charge that the defect held. A relaxation stops, often at its first step in the second functional, once it is predicted to gain under 4 meV more in the first or 8 meV in the second, and that gain is counted. One that runs out of steps may have up to 50 meV left. The size correction (after Kumagai and Oba) uses a static permittivity of 10.2 to 10.9 by axis, from our DFT code's perturbation theory with r²SCAN. That functional gives this crystal a direct gap of only 0.44 eV, so the permittivity is a rough one, from a coarse k-mesh that avoids the points of high symmetry.", "VASP then ran DD-RSH-CAM on two of the defect's structures and on the perfect cell, with the atoms held. Those are the states that were stable in r²SCAN or might become so, and the hybrid hasn't tested any other charge. The valence-band top is the perfect cell's highest level, moved by r²SCAN's step from its k-point to the true top, and the gap of 1.3 eV is DD-RSH-CAM's by our DFT code. These values leave out spin–orbit coupling, which narrows the ground state's gap by 0.08 eV. DD-RSH-CAM's share of exact exchange falls from 100% at short range to 11% at long range, which is the inverse of the crystal's electronic permittivity, and is half way between at 0.4 Å.", "As the Fermi level rises through the gap, the defect's charge goes from 0 to −1. (0/−1) is shallow: no deeper state of its hole was found, and a hydrogen-like model with a calculated band mass of 0.39 free-electron masses binds it by roughly 0.049 eV. No positive state was found to be stable in the gap.", "Counting from the valence-band top, the study from r²SCAN+rVV10's energies, in HSE06's gap of 0.9 eV, has (0/−1) shallow, about 0.049 eV from the valence-band top by a hydrogen-like model.", "At a charge of −1, its 3 nearest Se (at first 2.64 Å away) move about 0.2 Å inwards, and its nearest Te (at first 2.77 Å away) moves about 0.35 Å inwards.", "In DD-RSH-CAM some of the charge is in a band at a charge of 0, so that state is left out.", "These further numbers aren't settled. A state at a charge of 0 isn't counted, since some of the charge is in a band. If it is counted, then by DD-RSH-CAM's own states, at 0 and −1, (0/−1) lies 0.11 eV above the valence-band top. The energy of so spread a hole depends on the cell. At its one k-point, the perfect crystal's highest filled level lies 0.18 eV below the valence-band top, and the hole gains up to 0.19 eV by exchange with itself."], "on_the_method": {"known_error": "This sort of defect wasn't checked systematically, but donors' levels deeper than 0.1 eV were 0.4 eV from measured ones on average, and anion vacancies' 0.2 eV."}}, "run_times": {"this_property": ["Our DFT code, r²SCAN DFPT permittivity and Born charges with their ground state (8 atoms, 180 k-points, further k-points of its own for the field's response): 4.2 min on 16 vCPUs (AMD EPYC).", "Our DFT code, RPA@r²SCAN dielectric matrix at one q-point with its ground state (8 atoms, 4 k-points, 967 empty bands, 150 eV screening cutoff): 25 s on 16 vCPUs (AMD EPYC).", "Our DFT code, DD-RSH-CAM single point (8 atoms, 75 k-points): 3.1 min on 16 vCPUs (AMD EPYC).", "Our DFT code, DD-RSH-CAM's screened stand-in single point with band energies (8 atoms, 75 k-points, bands at 1 k-point): 2.9 min on 16 vCPUs (AMD EPYC).", "Our DFT code, r²SCAN single point, 2 runs (8 atoms): 10 s (36 k-points) and 22 s (180 k-points) on 4 vCPUs (AMD EPYC).", "Our DFT code, r²SCAN single point with band energies (8 atoms, 96 k-points, bands at 180 k-points): 14 s on 16 vCPUs (AMD EPYC).", "Our DFT code, r²SCAN single point with band energies, 3 runs (8 atoms, 96 k-points): from 13 s (bands at 6 k-points) to 16 s (bands at 15 k-points) on 4 vCPUs (AMD EPYC), summing to 43 s.", "Our DFT code, HSE06 single point with band energies (8 atoms, 75 k-points, bands at 1 k-point): 2.5 min on 16 vCPUs (AMD EPYC).", "Our DFT code, HSE06 single point (8 atoms, 75 k-points): 1.9 min on 16 vCPUs (AMD EPYC).", "Our DFT code, r²SCAN single point with band energies (8 atoms, 75 k-points, bands at 4 k-points): 13 s on 4 vCPUs (AMD EPYC).", "Our DFT code, r²SCAN DFPT permittivity and Born charges with their ground state (8 atoms, 32 k-points): 1.9 min on 16 vCPUs (AMD EPYC).", "Our DFT code, r²SCAN DFPT Γ-point phonons with their ground state (8 atoms, 32 k-points): 12 min on 16 vCPUs (AMD EPYC).", "pydefect, finite-size charge corrections, 6 runs: 2 s each on 4 vCPUs, summing to 12 s.", "Its runs, timed or not, include those on the perfect crystal, and the semilocal search for the defect's structures."]}}